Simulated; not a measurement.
{"title": "Pt dissolved in AuAl₂", "series": ["Guests in AuAl₂, on the Al site", "Guests in AuAl₂, on the Au site", "Pt in intermetallic compounds, on a host atom's site"], "method": "Plane-wave PAW DFT in our DFT code, in a neutral periodic cell of the ideal crystal, of fixed size, at 0 K, with no zero-point energy or spin–orbit coupling. The learned potential PET-MAD-S 1.6 proposed starting structures, and gives none of the values. r²SCAN relaxed them with quicker settings: a 2×2×2 k-mesh, a smearing of 0.2 eV, coarser grids, larger cores for a host's late metals, and plane waves that fade out around 390 eV. r²SCAN's energies are single points at those structures, on a 6×6×6 mesh (interpolated from a coarser one) with that cutoff at 570 eV and a search for lower electronic and magnetic states, and are extrapolated from a smearing of 0.1 eV to none. PBEsol, RPBE and optB86b-vdW gave single points on the coarse mesh, with spin only where r²SCAN has moments and with those structures stretched to each one's own lattice, and take r²SCAN's correction for the mesh.", "definitions": "A solution energy is that of putting one guest atom in the crystal, and is positive where that costs energy. The guest comes from face-centred cubic Pt. A removed host atom goes to a reservoir at either of two limits. Each is where the host meets that pure element (face-centred cubic Au; face-centred cubic Al) or, if that comes first, where the other element's vacancies cost nothing. Each method has its own limits, which are named as in r²SCAN. These are outer bounds, which ignore antisites, the host's other compounds and any that the guest would form. A relaxation volume is by how much the defect would swell a free crystal, from the cell's pressure. The strain energy is roughly what that swelling would take off the solution energy, and hasn't been taken off. A route's highest saddle includes the making of any vacancy, and so is its activation energy in equilibrium, along its easiest direction. Routes and sites that aren't listed aren't compared, and may be lower.", "known_errors": "These solution energies haven't been checked against measurements. In compounds, activation energies were on average 51% off the measured ones, and 9 of 10 were too high. That misses our mark for the values. In tests, a final mesh 1.6 times as dense moved 9 solution energies by 0.03 eV on average (0.9% of their size, and 0.06 eV at most). Cells of twice the size moved 15 solution energies by 0.05 eV on average (1.4% of their size, and 0.19 eV at most). VASP in our DFT code's place moved 9 solution energies by 0.01 eV on average (0.3% of their size, and 0.03 eV at most).", "doubts": ["Some of these results are doubtful; see the notes after them."], "host": {"name": "AuAl₂", "structure": "fluorite", "space_group": "Fm-3m (225)", "r²SCAN lattice constants, Å": [6.012, 6.012, 6.012], "r²SCAN bulk modulus, GPa": 118, "supercell": "96 sites, at least 12.02 Å from their images", "formation energy, eV per atom": {"r²SCAN": -0.48, "PBEsol": -0.45, "RPBE": -0.42, "optB86b-vdW": -0.44}, "r²SCAN mean Bader charges, e": {"Au": -3.81, "Al": 1.9}, "r²SCAN chemical potentials, in eV from the pure elements'": {"Au-rich": {"Au": 0.0, "Al": -0.73}, "Al-rich": {"Au": -1.45, "Al": 0.0}}}, "sites": {"on the Au site": {"solution energy, eV": {"against pure Au": {"r²SCAN": -1.58, "PBEsol": -1.4, "RPBE": -1.58, "optB86b-vdW": -1.5}, "Au-rich": {"r²SCAN": -1.58, "PBEsol": -1.4, "RPBE": -1.58, "optB86b-vdW": -1.5}, "Al-rich": {"r²SCAN": -3.03, "PBEsol": -2.75, "RPBE": -2.83, "optB86b-vdW": -2.82}}, "agreement": "r²SCAN, PBEsol, RPBE and optB86b-vdW put its value against pure Au from -1.58 to -1.40 eV, a spread of 11% of r²SCAN's value.", "in r²SCAN": {"guest's nearest atoms' distances, Å": {"Al": [2.55, 2.55, 2.55, 2.55, 2.55, 2.55, 2.55, 2.55]}, "guest's Bader charge, e": -4.5, "guest's Bader volume, Å³": 40.7, "guest's moment, μB": 0.0, "relaxation volume, Å³": -2.4, "those distances in the perfect crystal, Å": {"Al": [2.6, 2.6, 2.6, 2.6, 2.6, 2.6, 2.6, 2.6]}, "guest's distance from the site, Å": 0.0, "largest move of a host atom, Å": 0.06, "strain energy of the fixed cell, eV": 0.0, "atoms around the guest (x y z from it, Å)": "Al 1.47 -1.47 -1.47; Al -1.47 -1.47 -1.47; Al 1.47 1.47 -1.47; Al -1.47 -1.47 1.47; Al -1.47 1.47 -1.47; Al 1.47 -1.47 1.47; Al 1.47 1.47 1.47; Al -1.47 1.47 1.47"}}, "on the Al site": {"solution energy, eV": {"against pure Al": {"r²SCAN": 0.65, "PBEsol": 0.55, "RPBE": 0.31, "optB86b-vdW": 0.47}, "Au-rich": {"r²SCAN": -0.08, "PBEsol": -0.13, "RPBE": -0.31, "optB86b-vdW": -0.19}, "Al-rich": {"r²SCAN": 0.65, "PBEsol": 0.55, "RPBE": 0.31, "optB86b-vdW": 0.47}}, "agreement": "r²SCAN, PBEsol, RPBE and optB86b-vdW put its value against pure Al from 0.31 to 0.65 eV, a spread of 52% of r²SCAN's value.", "in r²SCAN": {"guest's nearest atoms' distances, Å": {"Au": [2.77, 2.77, 2.77, 2.77], "Al": [2.87, 2.87, 2.87, 2.88, 2.88, 2.88]}, "guest's Bader charge, e": -1.05, "guest's Bader volume, Å³": 25.6, "guest's moment, μB": 0.0, "relaxation volume, Å³": 1.0, "those distances in the perfect crystal, Å": {"Au": [2.6, 2.6, 2.6, 2.6], "Al": [3.01, 3.01, 3.01, 3.01, 3.01, 3.01]}, "guest's distance from the site, Å": 0.0, "largest move of a host atom, Å": 0.17, "strain energy of the fixed cell, eV": 0.0, "atoms around the guest (x y z from it, Å)": "Au -1.60 -1.60 1.60; Au -1.60 1.60 -1.60; Au 1.60 -1.60 -1.60; Au 1.60 1.60 1.60; Al -2.87 0.00 0.00; Al 0.00 0.00 -2.87; Al 0.00 -2.87 0.00; Al 0.00 2.88 0.00; Al 0.00 0.00 2.88; Al 2.88 0.00 0.00"}}}, "compared": {"Au-rich": {"lowest of these sites": {"r²SCAN": "Au site", "PBEsol": "Au site", "RPBE": "Au site", "optB86b-vdW": "Au site"}, "each route's highest saddle over the guest on its lowest site, eV": {"by Al vacancies": {"r²SCAN": 3.29, "PBEsol": 3.24, "RPBE": 2.67, "optB86b-vdW": 3.06}}}, "Al-rich": {"lowest of these sites": {"r²SCAN": "Au site", "PBEsol": "Au site", "RPBE": "Au site", "optB86b-vdW": "Au site"}, "each route's highest saddle over the guest on its lowest site, eV": {"by Al vacancies": {"r²SCAN": 6.19, "PBEsol": 5.96, "RPBE": 5.18, "optB86b-vdW": 5.7}}}}, "notes_on_the_results": {"doubts": ["The route by Al vacancies has doubts, which its own record lists."]}, "run_times": ["r²SCAN relaxation of the perfect supercell, in our DFT code (96 atoms): 43 s on 16 vCPUs (AMD EPYC).", "r²SCAN single points at the full cutoff, on the fine mesh with a search for lower electronic states, and on the coarse mesh, in our DFT code, 3 runs (96 atoms): 28 to 34 s each on one H100.", "single points in PBEsol, RPBE, optB86b-vdW, in our DFT code, 3 runs (96 atoms): 9 to 12 s each on one H100.", "relaxations of a reference crystal or molecule in each functional, in our DFT code, 8 runs (1 to 3 atoms): 6 to 31 s each on 8 vCPUs (AMD EPYC, Intel Xeon, Intel Xeon 6975P-C).", "a search for single sites' forms with the learned potential PET-MAD-S 1.6, which only proposes structures, 2 runs (96 atoms): 48 to 69 s each on 4 vCPUs (AMD EPYC).", "r²SCAN relaxations of one site, in our DFT code, 2 runs (96 atoms): 39 to 65 s each on 8 vCPUs (AMD EPYC 9755)."]}